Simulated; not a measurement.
{"material": "amorphous SiO₂/largely crystalline HfO₂ with an oxide layer of 50% Dy and 50% Nd", "family": "dipole layers between amorphous silica and largely crystalline hafnia", "design": {"dopant": "Dy", "codopant": "Nd", "share": 50}, "added_cations_1e14_per_cm2": {"Dy": 3.63, "Nd": 3.63}, "method": "Learned potentials made this structure. NEP89 quenched the two films, and PET-MAD relaxed them, and then, with every mass set to 25 u, melted the middle of the stack at 5000 K, held it at 3200 K for 4.5 ps, cooled it to 1400 K in 9 ps and then to 100 K, and relaxed it. r²SCAN in our DFT code at 500 eV (PAW, Γ point, dipole correction) then relaxed it for up to 12 steps, towards 0.12 eV/Å. Atoms tagged 0 stayed where the potentials put them, and those tagged 2 moved as one body. The undoped stacks' and crystalline oxides' values were calculated beforehand in our DFT code, with the same PAW files. A threshold shift is the vacuum step of a blank, which is the same stack with a layer of HfO₂, less this stack's. The learned potential is poor for open 4f shells, so it melted Y in place of Dy, and only the DFT relaxation tells the two apart. There Dy is trivalent, with its 4f electrons held in the core, so their levels are left out of the gap. The learned potential is poor for open 4f shells, so it melted La in place of Nd, and only the DFT relaxation tells the two apart. There Nd is trivalent, with its 4f electrons held in the core, so their levels are left out of the gap.", "check_against_measurements": "This method missed its check: for six elements, differences between mean shifts were 0.32 V off, where 0.25 was allowed and predicting no change gives 0.44. That supports a large change's direction, and not its size. The other quantities are unchecked. Measured with Dy alone, in other stacks: about −0.25 V from a 1 nm cap, of which an unknown share reached the interface (Van Elshocht et al., Journal of Vacuum Science and Technology B 27, 209, 2009). No measured shift was compared for Nd.", "limits": "There is no silicon channel, gate metal or fixed charge, and the layer was put at the interface by hand. The potentials have no explicit long-range electrostatics. PET-MAD's energies favour large dipoles more than r²SCAN's do, so it probably exaggerates differences between layers. The slab's free faces can set its gap. The melt's height is fixed by an assumed volume for each oxide, which the added thickness mostly repeats.", "note": "This is one small glass. Its step scatters from glass to glass by 0.6 to 1.2 V, depending on the layer, so only the mean of many is a prediction. A state's shares are as our DFT code divides it among the atoms, and another division would give other shares.", "caution": "Some of these results are doubtful; see the notes after them.", "zero_of_the_shifts": "The blank only adds HfO₂ to HfO₂, which should shift nothing, yet its vacuum step lies 0.26 ± 0.05 V from that of the stack with no layer, for an unknown cause. So the zero of these shifts is unsure by about that much, and those from the blank were mostly more negative than the measured ones.", "threshold_shift_of_all_cells_V": {"mean": -0.592, "standard_error": 0.069, "cells": 128, "mean_from_the_stack_with_no_layer": -0.327}, "r2SCAN": {"vacuum_step_hafnia_less_silica_eV": -1.147, "slab_gap_eV": 4.514, "highest_filled_state_shares": {"Si": 0.0, "O": 0.96, "Hf": 0.04, "Nd": 0.0, "Dy": 0.0}, "lowest_empty_state_shares": {"Si": 0.01, "O": 0.44, "Hf": 0.52, "Nd": 0.02, "Dy": 0.0}, "threshold_shift_V": -0.333, "largest_force_left_eV_per_angstrom": 0.075, "dopants": {"Dy": {"effective_coordination_number": 6.16, "oxygen_bond_angstrom": 2.277, "share_of_its_oxygens_on_Si": 0.45, "share_of_its_oxygens_on_Hf": 0.68}, "Nd": {"effective_coordination_number": 5.38, "oxygen_bond_angstrom": 2.39, "share_of_its_oxygens_on_Si": 0.8, "share_of_its_oxygens_on_Hf": 0.3}}, "Si_O_Si_bridges": 38, "oxygens_on_one_Si": 20, "O_O_bonds": 0}, "structure_from_the_learned_potentials": {"cell_angstrom": [10.5, 10.5, 29.0], "elements": "Si O Si O O O O O O Si O O Si O O O Si O O O Si O O O Si O O O O O Si O Si Si Si Si Si Si O O O O O Si Si O O O Si O O Si O Si Si O O Si O Si O O O O Si O O O O O Si O O Hf O O O O O O O O Hf Hf O Hf O O Hf O O O O O O O O O Hf Hf Hf Hf Hf Hf Hf O Hf O O O O O Hf Hf Hf Hf O O O Hf O O O Hf O O O Hf O O O O O Hf Hf O O O O Hf O Hf O O O O O Nd Dy O O Nd Nd O O O O O Dy Dy O Dy Nd O", "tags": "00101001100001000111111100000101000011100011011011010110011001000110111021122122111211212121211222121211122111121121221122221122221212211212122111111111111111111111", "positions_angstrom": [[4.132, 8.754, 5.831], [2.688, 8.373, 5.13], [0.377, 7.902, 16.144], [7.721, 10.191, 6.193], [8.463, 7.607, 12.62], [3.812, 10.216, 6.439], [1.936, 1.716, 5.95], [6.914, 3.303, 10.509], [5.731, 7.388, 14.232], [5.612, 3.394, 6.543], [0.353, 2.418, 8.04], [10.269, 0.332, 6.546], [8.254, 7.881, 8.367], [9.704, 2.815, 10.197], [8.756, 3.938, 7.802], [3.432, 5.638, 8.25], [9.342, 2.672, 8.633], [4.643, 1.901, 10.118], [1.075, 6.756, 12.195], [4.816, 4.396, 10.732], [0.592, 5.744, 11.042], [6.807, 8.817, 16.081], [0.284, 1.641, 12.23], [1.286, 6.102, 9.645], [0.407, 1.832, 6.501], [3.043, 1.366, 8.219], [9.001, 9.326, 8.35], [4.945, 4.82, 6.12], [0.233, 7.231, 5.451], [0.593, 6.984, 14.809], [9.237, 6.753, 5.89], [3.368, 7.672, 9.981], [8.638, 3.799, 6.175], [2.546, 6.866, 8.875], [3.883, 5.871, 6.695], [1.753, 7.31, 5.977], [1.757, 7.052, 13.631], [4.353, 2.72, 16.45], [2.011, 2.29, 10.393], [9.83, 2.774, 5.674], [2.514, 5.866, 5.799], [5.71, 3.415, 8.148], [2.711, 1.314, 13.424], [1.114, 1.52, 13.635], [7.04, 8.724, 5.974], [4.759, 3.658, 17.765], [9.56, 8.795, 15.86], [8.46, 1.379, 8.155], [5.47, 3.209, 9.713], [0.612, 0.419, 14.702], [4.424, 7.41, 6.72], [8.256, 6.763, 11.3], [5.634, 8.903, 5.169], [6.272, 4.385, 11.585], [0.584, 2.702, 11.038], [9.16, 6.843, 7.512], [8.917, 5.226, 5.462], [3.153, 1.272, 9.817], [7.906, 7.52, 9.892], [3.354, 1.25, 6.651], [6.888, 8.104, 7.495], [9.493, 5.773, 10.925], [7.098, 3.296, 5.878], [4.581, 2.198, 6.139], [8.854, 0.055, 7.305], [3.122, 10.389, 10.57], [1.663, 8.828, 16.398], [1.863, 7.658, 7.596], [0.988, 4.217, 11.564], [6.955, 5.812, 11.614], [5.52, 8.798, 15.062], [8.114, 7.74, 5.227], [9.108, 1.641, 23.816], [9.421, 10.413, 19.705], [8.026, 5.177, 20.221], [6.299, 1.639, 23.866], [9.109, 5.144, 23.814], [2.798, 8.558, 20.228], [1.369, 3.39, 22.055], [3.864, 8.64, 23.817], [5.213, 5.081, 19.9], [0.056, 8.554, 19.889], [6.674, 8.607, 18.296], [10.403, 10.388, 23.443], [4.094, 3.744, 15.211], [4.302, 10.414, 19.769], [3.859, 1.646, 23.812], [0.277, 7.155, 17.634], [7.736, 1.641, 22.343], [2.858, 10.286, 18.354], [3.9, 6.889, 21.857], [2.814, 6.864, 18.177], [9.114, 8.642, 23.817], [3.152, 1.643, 16.614], [5.438, 6.982, 18.038], [3.856, 5.144, 23.818], [6.298, 5.139, 23.868], [3.894, 3.397, 21.857], [1.513, 5.288, 18.37], [5.153, 6.89, 23.443], [9.27, 6.931, 19.681], [2.487, 5.142, 22.341], [9.219, 3.354, 19.777], [10.287, 3.539, 15.649], [3.963, 3.446, 19.758], [6.619, 3.391, 22.054], [10.406, 6.89, 23.439], [2.869, 5.887, 13.882], [8.013, 8.731, 20.052], [8.048, 1.595, 20.186], [0.333, 10.296, 18.107], [9.145, 3.389, 21.86], [9.684, 0.373, 16.315], [1.682, 1.495, 18.374], [7.736, 5.141, 22.343], [4.205, 6.872, 19.768], [9.148, 10.389, 21.859], [1.049, 5.141, 23.864], [8.072, 6.975, 18.106], [1.636, 8.66, 18.561], [1.048, 1.639, 23.87], [6.305, 8.642, 23.869], [6.622, 10.39, 22.051], [5.148, 3.391, 23.441], [8.321, 10.495, 17.941], [5.341, 8.586, 19.972], [6.624, 6.892, 22.056], [5.156, 10.389, 23.441], [1.372, 10.391, 22.055], [3.898, 10.387, 21.86], [10.398, 5.126, 19.486], [9.148, 6.892, 21.857], [0.276, 2.021, 16.948], [2.491, 8.642, 22.343], [2.485, 1.641, 22.344], [5.214, 1.801, 19.759], [4.209, 8.552, 16.004], [1.375, 6.892, 22.049], [5.012, 9.954, 14.045], [10.399, 3.389, 23.443], [5.802, 2.014, 16.17], [7.74, 8.641, 22.344], [1.055, 8.639, 23.866], [2.694, 5.238, 20.214], [2.75, 1.583, 20.209], [5.932, 3.802, 13.037], [1.039, 3.068, 14.196], [4.303, 6.174, 15.931], [6.731, 5.164, 18.275], [6.467, 5.248, 16.006], [2.464, 8.508, 13.537], [3.33, 3.7, 13.066], [4.028, 8.82, 11.79], [8.138, 3.41, 18.095], [2.285, 3.436, 18.501], [0.04, 1.785, 19.677], [8.695, 1.909, 15.488], [0.985, 4.777, 16.548], [7.016, 3.415, 14.948], [2.985, 10.201, 15.18], [8.856, 4.646, 14.832], [6.755, 1.6, 18.199], [8.033, 6.966, 14.808], [5.597, 10.288, 18.18]]}, "structure_after_r2SCAN": {"cell_angstrom": [10.5, 10.5, 29.0], "elements": "Si O Si O O O O O O Si O O Si O O O Si O O O Si O O O Si O O O O O Si O Si Si Si Si Si Si O O O O O Si Si O O O Si O O Si O Si Si O O Si O Si O O O O Si O O O O O Si O O Hf O O O O O O O O Hf Hf O Hf O O Hf O O O O O O O O O Hf Hf Hf Hf Hf Hf Hf O Hf O O O O O Hf Hf Hf Hf O O O Hf O O O Hf O O O Hf O O O O O Hf Hf O O O O Hf O Hf O O O O O Nd Dy O O Nd Nd O O O O O Dy Dy O Dy Nd O", "tags": "00101001100001000111111100000101000011100011011011010110011001000110111021122122111211212121211222121211122111121121221122221122221212211212122111111111111111111111", "positions_angstrom": [[4.132, 8.754, 5.831], [2.688, 8.373, 5.13], [0.358, 8.151, 15.985], [7.721, 10.191, 6.193], [8.469, 7.693, 12.579], [3.812, 10.216, 6.439], [1.936, 1.716, 5.95], [6.864, 3.356, 10.52], [5.727, 7.6, 14.058], [5.612, 3.394, 6.543], [0.353, 2.418, 8.04], [10.269, 0.332, 6.546], [8.254, 7.881, 8.367], [9.697, 2.9, 10.181], [8.756, 3.938, 7.802], [3.432, 5.638, 8.25], [9.342, 2.672, 8.633], [4.615, 1.945, 10.129], [1.039, 6.899, 12.097], [4.77, 4.485, 10.65], [0.572, 5.827, 11.002], [6.81, 9.088, 15.859], [0.291, 1.769, 12.186], [1.258, 6.122, 9.594], [0.407, 1.832, 6.501], [3.043, 1.366, 8.219], [9.001, 9.326, 8.35], [4.945, 4.82, 6.12], [0.233, 7.231, 5.451], [0.563, 7.204, 14.675], [9.237, 6.753, 5.89], [3.371, 7.664, 9.978], [8.638, 3.799, 6.175], [2.546, 6.866, 8.875], [3.883, 5.871, 6.695], [1.753, 7.31, 5.977], [1.729, 7.257, 13.509], [4.378, 2.949, 16.263], [2.007, 2.414, 10.329], [9.83, 2.774, 5.674], [2.514, 5.866, 5.799], [5.71, 3.415, 8.148], [2.748, 1.618, 13.347], [1.148, 1.755, 13.565], [7.04, 8.724, 5.974], [4.919, 3.772, 17.618], [9.535, 9.028, 15.694], [8.46, 1.379, 8.155], [5.434, 3.247, 9.706], [0.683, 0.633, 14.621], [4.424, 7.41, 6.72], [8.252, 6.81, 11.293], [5.634, 8.903, 5.169], [6.204, 4.482, 11.528], [0.596, 2.816, 10.994], [9.16, 6.843, 7.512], [8.917, 5.226, 5.462], [3.12, 1.341, 9.818], [7.892, 7.544, 9.883], [3.354, 1.25, 6.651], [6.888, 8.104, 7.495], [9.473, 5.809, 10.914], [7.098, 3.296, 5.878], [4.581, 2.198, 6.139], [8.854, 0.055, 7.305], [3.023, 10.472, 10.577], [1.656, 9.06, 16.218], [1.863, 7.658, 7.596], [1.011, 4.322, 11.539], [6.945, 5.871, 11.599], [5.522, 9.034, 14.846], [8.114, 7.74, 5.227], [9.122, 1.929, 23.59], [9.421, 10.708, 19.487], [8.035, 5.464, 19.984], [6.312, 1.926, 23.64], [9.122, 5.431, 23.588], [2.818, 8.828, 20.005], [1.382, 3.677, 21.829], [3.878, 8.927, 23.591], [5.223, 5.357, 19.674], [0.062, 8.841, 19.702], [6.673, 8.889, 18.076], [10.417, 10.676, 23.217], [4.02, 4.07, 15.15], [4.304, 10.675, 19.552], [3.873, 1.934, 23.586], [0.25, 7.426, 17.489], [7.75, 1.928, 22.117], [2.856, 10.55, 18.139], [3.914, 7.176, 21.632], [2.825, 7.117, 17.94], [9.128, 8.929, 23.591], [3.175, 1.877, 16.429], [5.445, 7.245, 17.812], [3.87, 5.431, 23.592], [6.312, 5.427, 23.642], [3.907, 3.684, 21.631], [1.526, 5.553, 18.183], [5.167, 7.178, 23.217], [9.283, 7.218, 19.441], [2.501, 5.429, 22.115], [9.235, 3.639, 19.55], [10.24, 3.808, 15.502], [4.0, 3.704, 19.548], [6.633, 3.678, 21.828], [10.419, 7.178, 23.213], [2.872, 6.13, 13.778], [8.018, 9.014, 19.818], [8.052, 1.895, 19.959], [0.339, 10.57, 17.914], [9.159, 3.676, 21.634], [9.67, 0.633, 16.132], [1.701, 1.779, 18.146], [7.749, 5.428, 22.117], [4.215, 7.139, 19.538], [9.162, 10.676, 21.633], [1.063, 5.428, 23.638], [8.076, 7.253, 17.862], [1.633, 8.935, 18.366], [1.062, 1.927, 23.644], [6.319, 8.929, 23.643], [6.636, 10.677, 21.825], [5.162, 3.678, 23.215], [8.308, 10.797, 17.737], [5.356, 8.855, 19.746], [6.638, 7.179, 21.83], [5.17, 10.676, 23.215], [1.386, 10.678, 21.829], [3.912, 10.674, 21.634], [10.42, 5.402, 19.305], [9.162, 7.179, 21.631], [0.247, 2.287, 16.773], [2.505, 8.929, 22.117], [2.498, 1.928, 22.118], [5.233, 2.038, 19.619], [4.229, 8.799, 15.808], [1.388, 7.18, 21.823], [4.987, 10.144, 13.796], [10.413, 3.676, 23.217], [5.794, 2.217, 15.896], [7.754, 8.928, 22.118], [1.069, 8.926, 23.64], [2.712, 5.507, 19.998], [2.752, 1.869, 19.977], [5.786, 3.941, 12.974], [1.026, 3.306, 14.092], [4.36, 6.446, 15.728], [6.754, 5.436, 18.067], [6.478, 5.511, 15.815], [2.42, 8.718, 13.393], [3.294, 3.929, 13.006], [3.996, 8.929, 11.735], [8.189, 3.69, 17.836], [2.367, 3.721, 18.238], [0.05, 2.083, 19.453], [8.706, 2.152, 15.256], [0.91, 5.046, 16.403], [7.038, 3.655, 14.772], [2.993, 10.434, 15.027], [8.837, 4.934, 14.665], [6.722, 1.909, 18.003], [8.014, 7.192, 14.746], [5.596, 10.572, 17.965]]}, "notes_on_the_results": {"known_limit": "Where our DFT code holds a lanthanide's 4f shell in the core, it uses pslibrary's PAW files with an added f projector. That projector was set by agreement with VASP, so a repeat in VASP isn't wholly independent. "}, "run_times": ["melt and quench of 2 cells with the learned potential PET-MAD, 64 runs (164 atoms): 3,372 to 6,911 s each on 4 vCPUs (AMD EPYC).", "r²SCAN relaxation in our DFT code, 128 runs (164 atoms): 130 to 1,704 s each on 16 vCPUs (AMD EPYC, Intel Xeon).", "HSE06 single point in our DFT code, 4 runs (164 atoms): 450 to 790 s each on 16 vCPUs (AMD EPYC)."]}